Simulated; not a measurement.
{"property": "adsorption energy", "adsorbate": "AlEt3", "adsorbate_name": "triethylaluminium", "adsorbate_formula": "C6H15Al", "surface": "bare Cu(100)", "series": ["Adsorption of compounds of Al on bare Cu(100), changing the ligands"], "definition": "The energy of the slab with one adsorbate, less those of the relaxed clean slab and the free adsorbate, so that a negative one means binding. It has no zero-point, thermal or spin–orbit term.", "method": "Plane-wave PAW DFT, with a dipole correction and Gaussian smearing of 0.2 eV, extrapolated to none. r²SCAN+rVV10 relaxed the slabs at a cutoff of 570 eV with a shifted 2×2 mesh, and their energies are single points with a shifted 4×4 mesh. rev-vdW-DF2 and vdW-DF2 each relaxed the lowest structure and its references again, with no search of its own (so a looser form may be lower in it) and with the slab scaled to its own lattice, at 510 eV (570 for vdW-DF2). The free adsorbate is in a box, at Γ with 0.01 eV of smearing, relaxed from a conformer that the learned potential OrbMol chose. The DFT code's cutoffs are the middle of a smooth edge, and its single points have its search for lower electronic states. The slab's runs have no spin.", "slab": "The slab was cut from the bulk crystal, with 4 atomic layers. The lowest 2 are held at the bulk's places. Its cell has 64 Cu, and one adsorbate on one side, which is 0.99 per nm².", "search": "The learned potential PET-MAD with D3 and another learned potential proposed poses from 240 starts and 48 further moves. DFT took a few steps in 10 trials, and went on to relax 4. The search was for the whole molecule, and didn't look for its reactions, whose products may lie much lower. Starts were put in contact, so a barrier may lie between the gas and a structure here.", "known_errors": "Against 16 measured energies of NH₃ and small organic molecules on Cu, Ag, Au and Pt, r²SCAN+rVV10 failed our check. It missed them by 0.22 eV on average (31% of their mean), always binding too strongly, and changes between like cases by 0.22 eV (42%). The other methods' errors in the energies were 11% in rev-vdW-DF2, 34% in vdW-DF2 and 55% in RPBE (4 cases). None of those adsorbates had Al. Against the RPA on its own structures, on Cu, Ru, Mo and TiN, r²SCAN+rVV10 bound molecules more strongly by 0.42 eV on average (44%, in 38 cases), and atoms and radicals by 0.45 eV (12%, in 17). rev-vdW-DF2 did so by 21% and 13%. In 70 random cases, two searches that were at least as thorough as this one differed by over 0.05 eV in five (by up to 1.2 eV, or about 50%), and in a sixth only one of them found a minimum with the molecule whole. So a lower structure is missed in a few per cent or more. In 25 cases, 1.3 to 2 times the area moved the energy by 0.02 eV on average (1%), and 0.19 at most. On ten metallic faces two more held layers moved CO's and O's energies by 0.06 eV on average (2%), and by 0.13 at most.", "notes": ["The energies count from a single molecule, but its vapour can be largely dimers or larger clusters, from which it would bind less strongly."], "adsorption_energy_eV": {"r²SCAN+rVV10": -1.79, "rev-vdW-DF2": -1.3, "vdW-DF2": -0.69}, "agreement": "The 3 functionals agree on the sign. They span 1.10 eV, or 61% of r²SCAN+rVV10's value.", "log10_of_the_desorption_rate_per_s": {"about": "Only an estimate, which takes the binding energy for the barrier. Its prefactor of 1e16 per second is assumed, and could be off by two or three powers of ten. Each 0.1 eV of error in the energy is about another, and r²SCAN+rVV10 mostly binds too strongly, so the true rate is probably higher, and may lie outside the range. A reaction may come first.", "150 °C": {"r²SCAN+rVV10": -5, "range_over_the_functionals": [-5, 8]}, "300 °C": {"r²SCAN+rVV10": 0, "range_over_the_functionals": [0, 10]}}, "in_r²SCAN+rVV10": {"geometry": {"about": "A bond here is a distance within 0.4 Å of the sum of two covalent radii, or 0.3 Å with H.", "binding": "Its Al is bonded to 4 Cu of the surface; 2 of its C are each bonded to 1 Cu of the surface.", "bonds_to_the_surface": {"adsorbate Al (which had bonds to 3 C) to surface Cu": {"ang": [2.47, 2.54, 2.67, 2.7], "bond_index_ICOBI": [0.21, 0.17, 0.22, 0.22]}, "adsorbate C (which had bonds to 1 C, 2 H and 1 Al) to surface Cu": {"ang": [2.18, 2.35], "bond_index_ICOBI": [0.16, 0.07]}}, "height_of_its_lowest_Al_over_the_outermost_Cu_ang": 1.95, "its_most_changed_bonds_free_and_adsorbed_ang": {"Al–C": [[1.963, 2.152], [1.963, 2.065], [1.963, 1.991]], "C–H": [[1.098, 1.111], [1.093, 1.105], [1.098, 1.106], [1.093, 1.1]]}, "angles_free_and_adsorbed_deg": {"at its bonded Al": [[119.9, 120.0, 120.1], [101.8, 103.6, 110.1]]}, "largest_move_in_the_slab_but_for_H_ang": {"Cu": 0.22}, "shortest_distance_to_its_periodic_images_ang": 3.13}, "parts_of_the_energy_eV": {"straining_the_slab": 0.16, "straining_the_adsorbate": 1.42, "between_its_periodic_images_without_the_slab": -0.03, "joining_the_two_in_those_shapes": -3.34}, "rVV10's_term_within_the_whole_eV": -0.74, "bader_charges_e": {"net_on_the_adsorbate's_atoms": 0.12, "at_its_closest_bonds_before_and_after": {"adsorbate Al (which had bonds to 3 C)": [2.32, 2.17], "adsorbate C (which had bonds to 1 C, 2 H and 1 Al)": [-0.7, -0.56], "surface Cu": [-0.02, 0.01]}}, "dipole_of_the_free_adsorbate_debye": 0.01, "work_function_clean_and_covered_eV": [4.66, 4.06], "d_band_centre_of_the_clean_site_from_the_fermi_level_eV": {"Cu": -2.5}, "structure": {"about": "In Å, from the slab's nearest atom, with z along the outward normal.", "cell_ang": [[10.07, 0.0, 0.0], [0.0, 10.07, 0.0], [0.0, 0.0, 26.0]], "adsorbate": ["Al 1.32 1.20 1.82", "C -1.45 0.91 2.95", "C -0.33 0.07 2.33", "H -2.23 0.29 3.39", "H -1.06 1.57 3.73", "H -1.93 1.55 2.20", "H -0.80 -0.73 1.71", "H 0.17 -0.54 3.10", "C 4.32 0.34 2.60", "C 2.93 -0.17 2.22", "H 4.61 0.04 3.61", "H 5.10 -0.08 1.93", "H 4.40 1.42 2.53", "H 2.95 -1.26 2.03", "H 2.30 -0.14 3.13", "C 0.77 3.93 3.05", "C 1.60 2.65 3.15", "H 1.04 4.50 2.15", "H -0.30 3.73 2.98", "H 0.93 4.60 3.90", "H 1.40 2.16 4.12", "H 2.66 2.91 3.17"], "nearest_atoms_of_the_slab": ["Cu 0.00 0.00 0.00", "Cu 5.12 -0.02 -0.17", "Cu 2.60 -0.01 0.07", "Cu 0.05 5.02 -0.15", "Cu 2.56 -2.57 -0.16", "Cu -2.47 2.50 -0.17", "Cu -2.51 -0.02 -0.20", "Cu 2.54 2.53 -0.15", "Cu 0.06 2.51 -0.17", "Cu 0.04 -2.57 -0.16", "Cu 2.57 5.02 -0.16", "Cu 5.08 2.52 -0.17", "Cu -2.48 -2.54 -0.17", "Cu 5.08 -2.54 -0.17", "Cu -1.19 -1.27 -1.87", "Cu 1.31 1.20 -1.85"]}}, "as_the_other_functionals_relaxed_it": {"rev-vdW-DF2": {"lattice_longer_by_percent": 1.3, "bond_from_its_Al_to_Cu_ang": 2.5}, "vdW-DF2": {"lattice_longer_by_percent": 5.4, "binding": "No atom of it is within bonding distance of the surface, and it has no ordinary hydrogen bond.", "distance_from_its_H_to_Cu_ang": 2.6}}, "orbital_levels_from_the_vacuum_eV": {"about": "An empty level within 1.2 eV of the vacuum is left out.", "r²SCAN+rVV10": {"free_adsorbate": {"highest_filled": -5.91}}}, "runs_below": "They are those on the slab with its adsorbate, and any that ran out of memory. The references' had like inputs, and are left out with their warnings. The first steps were stopped after six on purpose, which the DFT code can call a failure.", "run_times": ["relaxations with a learned potential, and not DFT (86 atoms): 20 s on one shared H100.", "search for poses with the learned potential PET-MAD-S 1.6.0 and D3 (86 atoms): 1,085 s on 16 vCPUs (Intel Xeon).", "r²SCAN+rVV10 first steps from several poses in the DFT code, 3 runs (86 atoms): 461 to 1,832 s each on 8 vCPUs (AMD EPYC, Intel Xeon).", "r²SCAN+rVV10 relaxation, 4 runs (86 atoms): 361 to 1,916 s each on 8 vCPUs (AMD EPYC, Intel Xeon).", "r²SCAN+rVV10 single point, 2 runs (86 atoms): 228 to 418 s each on 16 vCPUs (AMD EPYC).", "rev-vdW-DF2 relaxation (86 atoms): 801 s on 8 vCPUs (Intel Xeon).", "rev-vdW-DF2 single point (86 atoms): 61 s on 16 vCPUs (AMD EPYC).", "vdW-DF2 relaxation (86 atoms): 1,502 s on 8 vCPUs (Intel Xeon).", "vdW-DF2 single point (86 atoms): 229 s on 16 vCPUs (Intel Xeon)."]}